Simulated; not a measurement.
{"formula": "Ba3NpN4", "space_group": "Pmn2_1", "property": "Bader charges", "method": {"name": "r²SCAN, with Bader's analysis of the density", "program": "our DFT code", "known_error": "In our tests on over 100 crystals, our DFT code's and VASP's mean charges of an element differed by 0.01 e in the median, and by about 0.3 e at most, in perchlorates, where our DFT code's match a calculation with all the electrons."}, "notes": ["Sites are numbered by element in the order of the structure's list, and are given only where an element's atoms differ by 0.05 e or more.", "A Bader charge is not an oxidation state: in a salt it's usually smaller, and in an alloy it also counts how the atoms share the space.", "Our own script averages the atoms' charges, and gives any maximum of the density on a bond between two like atoms of a non-metal or metalloid to those atoms.", "The values leave out spin–orbit coupling.", "The remaining notes are on the crystal's structure and ground state.", "A partly filled 5f shell has several states in r²SCAN, and a calculation can end in one that is up to 0.1 eV per atom above the lowest, with another gap and another ranking of the magnetic orders.", "The ground state's moments on neptunium are the spins alone, without the orbital moments that spin–orbit coupling brings. The real moments on neptunium, and their order, may be quite different, or they may vanish.", "r²SCAN puts the filled 5f levels of neptunium too high and the empty ones too low, so the real gap may be much wider than r²SCAN's.", "With spin–orbit coupling a gap in r²SCAN is usually too narrow, so it needn't be nearer the real one than the gap without.", "r²SCAN can choose the wrong magnetic order, or give one to a crystal that really has none."], "structure": {"cell": {"a": 10.995, "b": 5.489, "c": 5.462}, "sites": [["Ba", "2a", 0, 0.243, 0], ["Ba", "4b", 0.2498, 0.7459, 0.0008], ["Np", "2a", 0, 0.7292, 0.5187], ["N", "2a", 0, 0.3449, 0.4955], ["N", "2a", 0, 0.7347, 0.9063], ["N", "4b", 0.1804, 0.753, 0.4995]], "relaxed_in": "r²SCAN", "starting_structure": "a calculated one from the Alexandria database"}, "values": {"mean_charges_e": {"Ba": 1.37, "Np": 2.14, "N": -1.57}, "charges_of_unlike_sites_e": {"N1": -1.6, "N2": -1.6, "N3": -1.53}, "mean_basin_volumes_Å3": {"Ba": 25.5, "Np": 18.5, "N": 17.5}}, "ground_state": {"method": "r²SCAN", "program": "our DFT code", "energy_above_hull_meV_per_atom": 6, "magnetic_order": "antiferromagnetic"}, "run_times": {"this_property": ["Our DFT code, r²SCAN single point with Bader charges (32 atoms, 72 k-points, spin-polarised): 1.8 min on 16 vCPUs (Intel Xeon)."]}}